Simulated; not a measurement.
{"formula": "Cs(NH3)OH", "space_group": "P2_1/c", "property": "surface energy and band edges", "of": {"face": "(0 1 1)", "termination": "H (out of NH2O), with NHO (out of NH2O) at 0.57 Å and CsH at 1.02 Å beneath it as cut"}, "method": {"name": "r²SCAN+rVV10 on a slab, with HSE06 for the band edges that are marked so", "program": "dft", "known_error": "In our tests on ten faces, ionisation energies were on average 0.4 eV off in HSE06 and 0.8 in r²SCAN, and up to 1.1 and 1.7 too low (MgO), and seven faces' affinities 0.3 and 0.4 eV off on average, and up to 0.9 and 1.2; the surface energy is untested."}, "notes": ["The band edges are the crystal's own, and leave out the face's states in the gap.", "The cut isn't flat, but goes round some atoms.", "The slab is bare and stoichiometric. A learned potential (PET-OMat) chose its cut and starting positions, from which r²SCAN+rVV10 relaxed it, with its middle held. A reconstruction may have been missed.", "The remaining notes are on the crystal's structure and ground state.", "The gap in r²SCAN+rVV10 is typically 20 to 30% too narrow, by our tests."], "caution": "Some of these results are doubtful; see the notes after them.", "structure": {"cell": {"a": 4.357, "b": 18.19, "c": 7.945, "beta": 90.07}, "sites": [["Cs", "4e", 0.241, 0.2162, 0.4367], ["Cs", "4e", 0.247, 0.0639, 0.8338], ["O", "4e", 0.2819, 0.0492, 0.2339], ["O", "4e", 0.2728, 0.6962, 0.7447], ["N", "4e", 0.2193, 0.6553, 0.3897], ["N", "4e", 0.245, 0.5707, 0.0065], ["H", "4e", 0.0532, 0.5624, 0.0789], ["H", "4e", 0.1316, 0.0852, 0.197], ["H", "4e", 0.2508, 0.7064, 0.3354], ["H", "4e", 0.2521, 0.6634, 0.5172], ["H", "4e", 0.256, 0.5269, 0.9254], ["H", "4e", 0.2587, 0.6585, 0.8308], ["H", "4e", 0.3876, 0.6205, 0.3462], ["H", "4e", 0.426, 0.5658, 0.0897]], "relaxed_in": "r²SCAN+rVV10", "starting_structure": "a calculated one from the Materials Project", "slab": {"atoms": 168, "thickness_A": 21.8, "surface_cell": {"a": 4.36, "b": 19.85, "gamma": 90.0}}}, "values": {"surface_energy_J_per_m2": 0.4, "ionisation_energy_eV": 4.73, "electron_affinity_eV": -0.08, "ionisation_energy_hse06_eV": 5.51, "electron_affinity_hse06_eV": -0.35, "gap_at_face_eV": 2.59, "filled_surface_states_above_valence_top_eV": 1.02, "empty_surface_states_below_conduction_bottom_eV": 1.21, "tensile_surface_stress_averaged_over_directions_N_per_m": 0.1, "outer_atoms_move_out_from_slab_middle_A": {"H": 0.17}}, "ground_state": {"method": "r²SCAN+rVV10", "program": "dft", "energy_above_hull_meV_per_atom": 0, "magnetic_order": "none"}, "notes_on_the_results": {"notes": ["The lowest of the face's empty states lies only 1.12 eV under the vacuum level, and so may reach well outside the face.", "The cut breaks 9.3 Cs–O (3.02 to 3.19 Å) bonds per nm², besides 9.3 Cs–N (3.42 to 3.67 Å) contacts and 4.6 H···O (1.91 to 2.04 Å) and 2.3 H···N (2.11 Å) hydrogen bonds, for the two new faces together.", "Another cut of this face gives 0.3 J/m²."]}, "run_times": {"this_property": ["The learned potential PET-OMat, first guess at the structure, which DFT may not use (56 atoms): 19 s on 4 vCPUs (AMD EPYC).", "The learned potential PET-OMat, screening and relaxations of candidate slabs, 4 runs: from 6.5 min (at most 128 atoms, 1 face) to 38 min (at most 200 atoms, 8 faces) on 16 vCPUs (AMD EPYC), summing to 65 min.", "r²SCAN+rVV10 single point, 19 runs: from 11 s (56 atoms, 6 k-points, cell with vacuum) to 90 s (168 atoms, 10 k-points, cell with vacuum) on 16 vCPUs, summing to 11 min.", "r²SCAN+rVV10 relaxation in a fixed cell, 10 runs (cell with vacuum): from 40 s (112 atoms, 4 k-points, 8 steps) to 83 s (112 atoms, 4 k-points, 14 steps) on 16 vCPUs, summing to 9.8 min.", "r²SCAN+rVV10 single point with band energies, 7 runs: from 7 s (56 atoms, 10 k-points, bands at 1 k-point) to 2.7 min (168 atoms, 10 k-points, bands at 15 k-points, cell with vacuum) on 16 vCPUs, summing to 11 min.", "HSE06 single point with band energies (56 atoms, 10 k-points, bands at 3 k-points): 25 s on 16 vCPUs (Intel Xeon).", "HSE06 single point, 5 runs (cell with vacuum): from 41 s (56 atoms, 6 k-points) to 98 s (112 atoms, 3 k-points) on 16 vCPUs (AMD EPYC), summing to 6.5 min.", "Together these used 28 vCPU-hours.", "These runs were for 5 cuts of its faces together."]}}